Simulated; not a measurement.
{"formula": "Cs2Ce2S5", "space_group": "Cmce", "property": "band gap under pressure", "method": {"name": "r²SCAN+rVV10, from cells of slightly less and more volume with the shape and atoms relaxed, at 0 K", "program": "dft", "known_error": "In our tests of r²SCAN on nine mostly stiff crystals without moments, the gap's dE/d ln V was on average 1.0 eV from the measured one and its dE/dP 7 meV per GPa, though a soft crystal's error per GPa can be many times that."}, "notes": ["The remaining notes are on the crystal's structure and ground state.", "r²SCAN leaves the 4f electron of trivalent Ce at the Fermi level, which can make an insulator a metal. A partly filled 4f shell has several states in r²SCAN, and a calculation can end in one that is up to 0.1 eV per atom above the lowest."], "caution": "Some of these results are doubtful; see the notes after them.", "values": {"gap_slope_with_pressure_meV_per_GPa": 1.1, "gap_slope_with_log_volume_eV": -0.05, "least_direct_gap_slope_with_log_volume_eV": -0.08, "hydrostatic_bulk_modulus_GPa": 43.4}, "structure": {"cell": {"a": 16.695, "b": 7.744, "c": 7.751}, "sites": [["Cs", "8d", 0.2087, 0, 0], ["Ce", "8f", 0, 0.1659, 0.3341], ["S", "4a", 0, 0, 0], ["S", "16g", 0.1028, 0.1436, 0.6435]], "relaxed_in": "r²SCAN+rVV10", "starting_structure": "a calculated one from the Alexandria database"}, "ground_state": {"method": "r²SCAN+rVV10", "program": "dft", "energy_above_hull_meV_per_atom": 24, "band_gap_eV": 0.71, "magnetic_order": "none"}, "notes_on_the_results": {"notes": ["With 2% less and more volume (steps of 0.02 in ln V), and the shape and atoms relaxed, the pressure changes by +0.92 and −0.82 GPa, which is a bulk modulus of 43.4 GPa. Each 1% of volume changes a by 0.46%, b by 0.27% and c by 0.27%.", "The r²SCAN+rVV10 gap changes by +1 meV when squeezed and by −1 meV when stretched, so dE/d ln V is −0.05 eV and dE/dP is 1.1 meV per GPa.", "The least direct gap changes by +1 meV when squeezed and by −2 meV when stretched, so its dE/d ln V is −0.08 eV and its dE/dP is 1.8 meV per GPa.", "A slope of under 1 eV in the volume is within the method's error, so even its sign is unsure.", "The remaining notes are on the crystal's structure and ground state.", "At its size, the gap in r²SCAN+rVV10 is typically 20 to 40% too narrow, by our tests, and can be under half the real one.", "Its Ce comes out tetravalent, with no moment, which is doubtful in a compound without N, O, F or Cl: in our tests Ce was trivalent in all 30 such compounds that had a gap and a measured structure, though most of their formulas ask for that. So the real crystal, if it exists, may have moments on Ce, and then a narrower gap or none, whatever the method's usual error."]}, "run_times": {"this_property": ["r²SCAN+rVV10 relaxation in a fixed cell, 6 runs (18 atoms, 90 k-points): from 9 s (3 steps) to 21 s (4 steps) on 16 vCPUs, summing to 81 s.", "r²SCAN+rVV10 single point with band energies, 3 runs (18 atoms, 48 k-points, bands at 25 k-points): 8 to 37 s each on 16 vCPUs, summing to 62 s.", "Together these used 38 vCPU-minutes."]}}